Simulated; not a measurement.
{"step": "Ru(Me-amd)2(CO)2* → Ru(Me-amd)(CO)2* + Me-amd*", "abbreviations": {"Me-amd": "N,N'-dimethylacetamidinate, C4H9N2"}, "face": "RuAl(100)", "about": "Part of a network of reactions for the thermal atomic layer deposition of RuAl on itself. The slab was cut from the crystal at rev-vdW-DF2's lattice (a = 2.993 Å), and is 8.8 Å thick, with its lowest 57% of atoms held and Al outermost. In rev-vdW-DF2 it had the lowest surface energy of 8 endings of 5 low-index faces that aren't polar, each in its smallest cell, at chemical potentials midway between those of the film's equilibria with its two neighbouring solids. In rev-vdW-DF2's tests of this slab with Cl, CO and an adatom, a finer k-mesh than the energies' moved an energy of adsorption by up to 0.02 eV (0.9%), a wider cell (where the site was the same) by 0.02 eV (0.9%), and more held layers by 0.02 eV (1.2%), where the percentages are of those energies' mean size.", "method": "Plane-wave PAW DFT in our DFT code. rev-vdW-DF2 made the structures and vibrations, from starts that learned potentials proposed, and r²SCAN+rVV10, optB88-vdW and RPBE are single points on those structures. optB88-vdW is close kin to rev-vdW-DF2, so their agreement shows little, and RPBE has no dispersion, so it binds large fragments too weakly. A star marks what is adsorbed. Each fragment is alone in its cell on a clean face, where a film that grows is crowded and rough. Energies are electronic, with no zero-point energy unless they say so. The slab is Al72Ru54, with its lowest 72 atoms held, in a cell of 1.61 nm² by 30 Å, with a dipole correction. Its k-mesh is 2×2 shifted for structures and 3×3 for energies, which are extrapolated from a Gaussian smearing of 0.2 eV. Each energy had a search for lower electronic states. rev-vdW-DF2's also tested for a magnet, and the other methods have spin only where it found one. Wavenumbers are with the slab held still, so by the reduced mass the stretch of a bond to one of its atoms is too low, by up to about half where that atom is much the lighter. Reactants and products are each at their lowest found, and apart, from runs that aren't among those timed here. For a metal complex that any cycle doses, a whole silane, H2, O2, O3 and N2O, that is only among the forms in which it lands from the gas. Free molecules and solids were relaxed in rev-vdW-DF2 too, in cells and meshes of their own, and each method has one cutoff for them and the slab. Atoms count as bonded within 1.22 times the sum of their covalent radii plus 0.1 Å, and hollows of different stacking aren't told apart.", "search": "The learned potential PET-MAD began 32 scans, and refined the lowest, which it also tried at 24 other places. Another learned potential climbed from 32 copies of the lowest tops. DFT tried 4 of the lowest paths, and a lower one may exist. Moves between sites and conformers are taken to be faster than the step. One calculator jumped between all these structures, which is the likely cause of any warning on its trajectory's energy.", "known_errors": ["Against 15 barriers of small molecules on Ru, Rh, Ir and NiAl, derived from measurements (three are those of functionals that match molecular beams, one of them RPBE), the mean absolute error was 0.41 eV (46% of the mean size) in rev-vdW-DF2, 0.50 (55%) in r²SCAN+rVV10, 0.35 (39%) in optB88-vdW and 0.16 (18%) in RPBE. On average rev-vdW-DF2 put the 7 from the gas 0.56 eV (77%) too low, the 5 splittings on the surface 0.29 eV (31%) too low and the 3 recombinations 0.28 eV (22%) too high. In rev-vdW-DF2, 29 differences between them of over 0.2 eV (0.87 on average) were 58% off, and 86% had the right sign. So rev-vdW-DF2 missed our pass mark (0.2 eV and 25%, with differences under 50% off and 85% right in sign). RPBE met it. Trends between faces are barely tested. No measured case had a halogen, a precursor or a large ligand, or was on Mo or a silicide.", "In all 26 whole reactions that were checked against tabulated enthalpies (of metal halides, carbonyls and RuO₄), all four methods put the way from the gaseous precursor to the film too far uphill, by a mean 1.6 to 1.9 eV a molecule (47% to 57% of the mean size). Their spread doesn't show this error, and how it's shared among the steps is unknown.", "A random 162 steps were searched again on PET-MAD alone, about three times as hard and from another seed. In rev-vdW-DF2 its top was over 0.1 eV lower (about 14% of a typical barrier) in 24, and that much higher in 11. Only 10 of the lower ones were converged saddles that lead to the products, and those were at most 0.5 eV lower.", "As a test of the program alone, VASP made r²SCAN+rVV10 single points on the same structures for 1099 steps of smaller fragments without spin. Its barriers differed from our DFT code's by a mean 0.004 eV (0.6% of their mean size), and by at most 0.03."], "outcome": "The top is a saddle that was converged on DFT's forces, with a negative curvature along its mode. DFT relaxations from its two sides gave the structures before and after it. Those could stop at 0.05 eV/Å, so either may be a shelf and no true minimum. The saddle's mode hardly changes the reacting Ru–N distance, so it's mainly another motion, such as a turn, a slide or an approach to the slab.", "top_above_the_reactants_eV": {"rev-vdW-DF2": 1.0, "r²SCAN+rVV10": 1.0, "optB88-vdW": 0.98, "RPBE": 0.79, "range": "0.21 eV, 22% of their mean size (0.02 eV without RPBE)"}, "top_above_the_free_molecule_eV": {"rev-vdW-DF2": -1.19, "r²SCAN+rVV10": -1.24, "optB88-vdW": -1.45, "RPBE": 0.72, "range": "2.17 eV, 189% of their mean size (0.26 eV without RPBE)", "signs": "differ, but only by RPBE's"}, "reaction_energy_eV": {"rev-vdW-DF2": -3.64, "r²SCAN+rVV10": -3.81, "optB88-vdW": -3.5, "RPBE": -3.47, "range": "0.34 eV, 9% of their mean size (0.31 eV without RPBE)", "signs": "agree"}, "rates": {"about": "By transition-state theory, at kT/h over the highest in free energy of the top and the two sides, with no tunnelling, diffusion or count of equivalent paths. Where two fragments meet, a constant is per site, and is to be multiplied by both coverages. The adsorbate's atoms vibrate harmonically on a rigid slab, with imaginary modes and those under 50 cm⁻¹ raised to that, which understates the entropy of what is loosely bound.", "°C": [200, 300, 400], "forward": {"rev-vdW-DF2_zero_point_change_to_the_top_eV": -0.01, "rev-vdW-DF2_prefactor_over_the_top_at_300_°C_per_s": "3.2e+12", "log10_rate_constant_per_s": {"rev-vdW-DF2": [1.9, 3.8, 5.1], "r²SCAN+rVV10": [2.0, 3.8, 5.1], "optB88-vdW": [2.1, 4.0, 5.3], "RPBE": [4.1, 5.6, 6.7], "range": [2.2, 1.8, 1.6], "range_without_RPBE": [0.2, 0.2, 0.2]}}, "backward": {"rev-vdW-DF2_zero_point_change_to_the_top_eV": -0.06, "rev-vdW-DF2_prefactor_over_the_top_at_300_°C_per_s": "5.8e+13", "log10_rate_constant_per_s": {"rev-vdW-DF2": [-35.1, -26.5, -20.5], "r²SCAN+rVV10": [-36.8, -27.9, -21.7], "optB88-vdW": [-33.4, -25.1, -19.3], "RPBE": [-31.1, -23.2, -17.6], "range": [5.7, 4.7, 4.1], "range_without_RPBE": [3.4, 2.8, 2.4]}}, "from_the_gas": {"about": "Of an ideal gas that is trapped at every collision, and then either leaves or takes this step, on 15 sites a nm².", "collisions_per_site_and_s_at_10_Pa": [4500.0, 4100.0, 3700.0], "log10_chance_per_collision": {"rev-vdW-DF2": [0.0, -0.1, -0.7], "r²SCAN+rVV10": [0.0, 0.0, -0.4], "optB88-vdW": [0.0, 0.0, 0.0], "RPBE": [-17.3, -15.9, -14.9], "range": [17.3, 15.9, 14.9], "range_without_RPBE": [0.0, 0.1, 0.7]}}}, "in_rev-vdW-DF2": {"apart": {"Ru(Me-amd)2(CO)2*": "Ru to 1 Al; N to 1 Al; O to 1 Al (×2); C to 1 Al", "Ru(Me-amd)(CO)2*": "Ru to 4 Al and 1 Ru; N to 1 Al (×2); C to 4 Al and 1 Ru; O to 2 Al", "Me-amd*": "N to 1 Al (×2)"}, "along_the_path": {"before": {"eV_against_the_top_on_the_structures_mesh": -0.33, "parting_Ru1–N27_Å": 2.32, "bonded": "N to 1 Al; O to 1 Al (×2); C to 1 Al"}, "top": {"eV_against_the_top_on_the_structures_mesh": 0.0, "parting_Ru1–N27_Å": 2.28, "bonded": "N to 1 Al; O to 1 Al (×2); C to 1 Al"}, "after": {"eV_against_the_top_on_the_structures_mesh": -2.4, "parting_Ru1–N27_Å": 3.56, "bonded": "Ru to 1 Al; N to 1 Al (×2); O to 1 Al (×2)"}}, "at_the_top": {"bonds_to_the_slab_Å": {"N27–Al(s)": [2.13], "O33–Al(s)": [2.05], "C34–Al(s)": [2.02], "O35–Al(s)": [2.01]}, "own_bonds_Å": {"Ru1–N6": 2.06, "C2–N6": 1.44, "N6–C7": 1.33, "C7–C8": 1.5, "Ru1–N12": 2.23, "C7–N12": 1.34, "N12–C13": 1.44, "C17–N21": 1.45, "N21–C22": 1.29, "C22–C23": 1.51, "Ru1–N27": 2.28, "C22–N27": 1.42, "N27–C28": 1.48, "Ru1–C32": 1.77, "C32–O33": 1.21, "Ru1–C34": 1.98, "C34–O35": 1.27}, "bader_charge_e": -1.99, "bader_charges_e": {"Ru1": 1.0, "C2": 0.38, "N6": -1.12, "C7": 1.02, "C8": 0.01, "N12": -1.15, "C13": 0.37, "C17": 0.34, "N21": -1.16, "C22": 0.95, "C23": -0.01, "N27": -1.22, "C28": 0.29, "C32": 0.7, "O33": -1.32, "C34": 0.15, "O35": -1.29}, "work_function_eV": {"clean": 3.39, "with_it": 2.98}, "largest_move_of_a_slab_atom_Å": 0.28, "wavenumbers_cm-1": "56i 35 42 54 61 69 77 87 91 101 108 114 127 129 138 157 161 171 182 192 196 209 225 226 256 270 285 316 317 328 349 365 381 383 408 474 509 535 541 543 550 564 588 605 700 753 789 907 940 994 1002 1002 1055 1075 1079 1081 1089 1094 1101 1113 1122 1141 1198 1226 1314 1334 1345 1372 1382 1390 1397 1409 1414 1420 1423 1425 1428 1432 1438 1439 1449 1452 1453 1483 1558 1598 1681 2857 2871 2886 2888 2889 2930 2940 2943 2949 2952 2963 2979 2982 2990 3008 3024 3040 3054", "structure_Å": "Ru1 0.00 0.00 3.28; C2 -2.54 1.12 4.88; H3 -2.78 1.91 5.62; H4 -3.04 0.18 5.20; H5 -2.98 1.43 3.92; N6 -1.13 0.95 4.72; C7 -0.21 0.98 5.68; C8 -0.43 1.49 7.07; H9 -0.32 0.66 7.80; H10 -1.42 1.93 7.20; H11 0.33 2.24 7.34; N12 0.96 0.51 5.22; C13 2.12 0.46 6.08; H14 2.36 1.43 6.54; H15 3.00 0.16 5.49; H16 2.01 -0.28 6.90; C17 3.50 1.88 3.29; H18 4.46 1.50 3.67; H19 2.98 2.41 4.12; H20 3.71 2.64 2.51; N21 2.59 0.89 2.76; C22 2.80 -0.38 2.81; C23 4.04 -1.07 3.31; H24 3.86 -1.57 4.28; H25 4.88 -0.38 3.44; H26 4.35 -1.85 2.59; N27 1.72 -1.18 2.35; C28 1.67 -2.52 2.98; H29 1.60 -2.45 4.08; H30 2.53 -3.16 2.72; H31 0.76 -3.03 2.63; C32 -1.32 -1.00 2.64; O33 -2.27 -1.56 2.13; C34 -0.73 1.22 1.89; O35 -1.66 2.07 2.03; Al(s) 1.88 -1.43 0.25; Al(s) -2.27 -1.52 0.08; Al(s) -0.11 0.65 0.05; Al(s) -2.19 2.64 0.18"}}, "notes": ["Ru(Me-amd)2(CO)2* is taken as it lands from the gas, with no full bond from its Ru to the slab. A form with one may be much lower, and may be the one in which it lands on another face.", "Whatever has over nine atoms other than H is in a wider cell than the rest. Each energy is taken against its own cell's clean slab."], "run_times": ["a search for a fragment's poses with the learned potential PET-MAD (161 atoms): 1,604 s on 16 vCPUs (AMD EPYC).", "a search for a step's saddles with the learned potential PET-MAD (161 atoms): 5,284 s on 16 vCPUs (AMD EPYC).", "rev-vdW-DF2 search for a saddle and its ends in our DFT code, with the learned potential PET-MAD choosing the steps, 2 runs (161 atoms): 3,043 to 9,213 s each on 16 vCPUs (AMD EPYC, Intel Xeon).", "rev-vdW-DF2 relaxation of a slab in our DFT code (126 atoms): 84 s on 16 vCPUs (AMD EPYC).", "rev-vdW-DF2 single point on a slab in our DFT code, with a search for lower electronic states, 3 runs (126 to 161 atoms): 59 to 639 s each on 16 vCPUs (AMD EPYC).", "r²SCAN+rVV10 single point on a slab in our DFT code, with a search for lower electronic states, 2 runs (126 to 161 atoms): 273 to 283 s each on 16 vCPUs (AMD EPYC).", "optB88-vdW single point on a slab in our DFT code, with a search for lower electronic states, 2 runs (126 to 161 atoms): 100 to 347 s each on 16 vCPUs (AMD EPYC, Intel Xeon).", "RPBE single point on a slab in our DFT code, with a search for lower electronic states, 2 runs (126 to 161 atoms): 68 to 617 s each on 16 vCPUs (AMD EPYC, Intel Xeon).", "searches for saddles and their ends with a learned potential, and not DFT (161 atoms): 53 s on one shared H100.", "rev-vdW-DF2 relaxation of a held top in our DFT code, with the learned potential PET-MAD choosing the steps (161 atoms): 578 s on 16 vCPUs (Intel Xeon).", "rev-vdW-DF2 force constants of an adsorbate by finite differences in our DFT code, 6 runs (161 atoms): 1,233 to 4,390 s each on 16 vCPUs (AMD EPYC, Intel Xeon)."]}